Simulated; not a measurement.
{"what": "The least recoil energy that knocks HfF off a surface, as in sputtering and in the ion step of plasma atomic layer etching", "surface": "a rearranged form of bare monoclinic HfO₂(001), then modified (O replaced by 2 F: 3 in the cell, or 2.8 per nm²)", "kick": "It's given to the group HfF, led by its Hf, with ligands that it shared with its neighbours, along the outward normal. All its atoms get the same velocity, whereas a real collision usually hits one. Of a recoil of the Hf alone, only 90% would be the motion of the group as a whole, so its threshold could be quite different.", "series": "Other records change the material, its ending, the modifier, its coverage, the kicked atoms or the angle.", "method": "Born–Oppenheimer molecular dynamics in plane-wave PAW DFT, with r²SCAN in VASP, a cutoff of 400 eV and no dipole correction. It has Γ alone, Gaussian smearing of 0.08 eV, whose free energy it follows, and the PAW files F, Hf_pv and O.", "search": "The kicked atoms are given one common velocity, and the rest start still, at 0 K. Velocity Verlet moves them on VASP's forces, with no thermostat and a time step that keeps each move under about 0.1 Å. As bonds stretch, the electrons are solved again from spin-polarised starts, and a lower state is taken. A trial near the threshold then goes back to about where that state became the lower. The energy that it still gains is added to the outward motion of the kicked atoms and their ligands. A trial ends once the leading atom has turned back, or has come clear, with whatever it carries, by 2.5 Å more than the covalent radii's sum and at least 4 Å, or by 0.8 Å less once it's over the whole slab and pulled by under 0.2 eV/Å. One that does neither in 1.6 ps or 700 steps, or that nears the slab's next image, counts as not leaving. One that is clear counts as leaving if it has energy to spare. That is its kinetic energy along the normal, less the binding that remains and the numerical drift of the total energy, of which a hot molecule, or one with atoms that weren't kicked, is charged only its rise's share. The binding comes from the slab and the fragment calculated apart, each neutral and as it stands. Kicks are tried until one that takes it off and one that doesn't lie within 6%. That assumes that a stronger kick never does less, which can fail where the atom runs into others or can take them with it. Where that seemed likely, a weaker kick was tried too.", "limits": "This is one site and one direction, and counts only the first flight. What leaves is taken to be neutral, and the electrons stay in their lowest state that was found. Their total spin is free to change, which a real flight may be too quick for, and would then cost more. There are no vibrations, which would spread the threshold, and no spin–orbit coupling, which would lower it for a heavy open-shell atom. It isn't the ion energy at which sputtering begins, since an ion passes on only part of its energy, and that has to be turned outwards.", "check_against_measurements": "Three thresholds in r²SCAN were checked against electron-beam damage. A threshold's largest part is the energy to free an atom, which was checked by 24 elements' cohesive energies, without zero-point or spin–orbit terms. In r²SCAN those are a mean of 0.36 eV (6%) off, and the differences between elements 0.51 eV (25%), of which 94% have the right sign. The three thresholds meet the marks that were set beforehand, and those differences miss theirs, of 20%. Neither check has a surface of this sort, so it's unchecked.", "slab": "Hf₃₂F₆O₆₁, over 106 Å². The slab was cut from the bulk crystal, with 4 trilayers, of which the lowest is held. Its back is bare and relaxed. All that, and any count in its name, describes the surface as it was first made. A further search with nothing added, on learned potentials and then in DFT, found a rearranged form, which is the start here. Its energy against the first, in eV a cell, is -0.35 in r²SCAN+rVV10, -0.07 in RPBE and -0.15 in rev-vdW-DF2. Back bonds broken: 2 Hf–O. New ones: 2 Hf–O. A real surface needn't have this form. The modified layer is the lowest, in r²SCAN+rVV10 in our DFT code, of those that learned potentials proposed after 6,574 trial structures. A plasma leaves a layer that is less ordered, and often thicker. Its lattice is r²SCAN+rVV10's, from our DFT code. Its free atoms were relaxed in r²SCAN in VASP, to a largest force of 0.03 eV/Å.", "threshold_in_r²SCAN": {"eV": 35.0, "between_eV": [34.44, 35.49], "found": "as the middle of those two kicks, to within 1.5%", "the_Hf_leaves_just_above_it_as": "HfF₃"}, "doubts": ["Some of these results are doubtful; see the notes after them."], "the_kicked_atoms": {"about": "In r²SCAN, before the kick. Bonds are judged by distance, up to 1.25 times the covalent radii's sum, but none is counted between a compound's cations, and only one for an H on a non-metal. Bader's charges scatter by about 0.1 e between like atoms.", "kicked_mass_Da": 197.5, "depth_of_the_Hf_under_the_highest_atom_Å": 1.6, "bonds_to_the_rest_Å": {"Hf–O": [2.02, 2.08, 2.1, 2.23], "Hf–F": [2.09, 2.15], "F–Hf": [2.12]}, "bonds_within_the_group_Å": {"Hf–F": [2.09]}, "in_the_way": "Going straight, a kicked Hf would pass 1.67 Å from F 95. They're 2.09 Å apart at rest, and their covalent radii sum to 2.32. That atom is carried off too.", "Bader_charges_e": {"the_kicked_Hf": 2.71, "the_whole_group": 1.98, "mean_of_the_atoms_that_hold_it": {"F": -0.75, "Hf": 2.63, "O": -1.31}}, "the_slab's_gap_on_these_k_points_eV": 4.29}, "frozen_removal_energy": {"about": "The energy to take the kicked atoms far away with every atom frozen, theirs and the slab's, as single points on the r²SCAN structure. The slab and the free atoms are each neutral, and each the lowest that a few starting spins led to. The other methods start from r²SCAN's electronic states, and only rVV10 has long-range dispersion. Nothing relaxes, so it's more than a desorption energy.", "eV": {"r²SCAN": 21.83, "r²SCAN+rVV10": 22.24, "PBEsol": 21.39, "RPBE": 18.77, "HSE06": 21.87}, "the_methods": "agree that it costs energy", "spread_eV": 3.48, "spread_%_of_r²SCAN's": 15.9, "moments_in_r²SCAN_μB": {"free HfF": 1, "the slab that is left": 2.95}}, "trials_in_r²SCAN": [{"kick_eV": 30.86, "outcome": "the Hf turned back", "after_fs": 485, "steps_calculated": 209, "highest_rise_of_the_group's_centre_Å": 6.91, "drift_of_the_total_energy_%_of_the_kick": 4.1}, {"kick_eV": 32.64, "outcome": "the Hf turned back", "after_fs": 415, "steps_calculated": 189, "highest_rise_of_the_group's_centre_Å": 7.42, "drift_of_the_total_energy_%_of_the_kick": 3.7}, {"kick_eV": 34.44, "outcome": "the Hf turned back", "after_fs": 508, "steps_calculated": 235, "highest_rise_of_the_group's_centre_Å": 7.98, "drift_of_the_total_energy_%_of_the_kick": 4.5}, {"kick_eV": 35.49, "outcome": "HfF₃ leaves", "after_fs": 373, "steps_calculated": 172, "highest_rise_of_the_group's_centre_Å": 9.13, "binding_that_remains_eV": 0.27, "spare_eV": 0.36, "gained_by_changes_of_spin_state_eV": 0.01, "drift_of_the_total_energy_%_of_the_kick": 3.3}, {"kick_eV": 38.58, "outcome": "HfF₃ leaves", "after_fs": 211, "steps_calculated": 132, "highest_rise_of_the_group's_centre_Å": 7.77, "kinetic_energy_along_the_normal_eV": 10.64, "binding_that_remains_eV": 0.59, "spare_eV": 9.65, "gained_by_changes_of_spin_state_eV": 0.02, "drift_of_the_total_energy_%_of_the_kick": 1.6}], "the_slowest_flight_that_left": {"about": "In r²SCAN, after the kick of 35.49 eV. The rise, the kinetic energy and the pull are along the normal, for the centre of mass of the kicked atoms with any ligands that hung on them, less any that have broken away. Their moment is that within the PAW spheres, which hold only part of it.", "columns": ["fs", "rise_Å", "kinetic_energy_eV", "the_cell's_potential_energy_eV", "pull_back_eV_per_Å", "moment_μB"], "rows": [[9.02, 0.52, 32.83, 2.53, 8.68, 0.0], [18.78, 1.06, 28.1, 5.69, 7.77, 0.0], [29.15, 1.58, 24.51, 7.41, 6.5, 0.0], [38.38, 2.02, 21.49, 9.2, 7.37, 0.0], [50.52, 2.55, 17.24, 11.91, 8.57, 0.0], [63.78, 3.05, 13.05, 14.52, 7.19, 0.0], [78.75, 3.56, 10.8, 14.88, 2.3, 0.0], [93.74, 4.03, 9.26, 16.45, 4.44, 0.0], [110.96, 4.52, 7.11, 17.71, 3.64, 0.0], [130.6, 5.01, 6.13, 18.52, 1.42, 0.0], [152.68, 5.53, 5.24, 18.52, 1.69, 0.0], [175.32, 6.02, 4.27, 19.55, 3.51, 0.0], [202.27, 6.54, 3.74, 20.39, -0.98, 0.0], [228.15, 7.03, 3.26, 21.27, 2.74, 0.0], [257.29, 7.54, 3.41, 22.31, -0.67, 0.0], [286.67, 8.03, 1.96, 23.52, 2.77, 0.0], [322.44, 8.5, 1.66, 24.09, 2.98, 0.0], [364.37, 9.01, 2.04, 25.29, -1.9, 0.4]], "hardest_pull_eV_per_Å": 9.43, "at_a_rise_of_Å": 0.7, "as_HfF₃_comes_clear": {"angle_from_the_normal_deg": 49, "kinetic_energy_of_its_sideways_motion_eV": 1.73, "kinetic_energy_of_its_rotation_and_vibration_eV": 1.03, "kinetic_energy_of_the_slab_eV": 7.09, "largest_move_of_an_atom_of_the_slab_Å": 5.45}}, "tests_of_the_method": {"The frozen removal energy in r²SCAN on a shifted 2×2 mesh": {"eV": 21.87, "difference_eV": 0.05, "difference_%": 0.2}}, "structure": {"about": "In Å, with atoms counted from 0.", "cell": [[10.179, 0.0, 0.0], [0.0, 10.368, 0.0], [0.0, 0.0, 24.3]], "symbols": ["O", "O", "O", "O", "O", "O", "O", "O", "Hf", "Hf", "Hf", "Hf", "Hf", "Hf", "Hf", "Hf", "O", "O", "O", "O", "O", "O", "O", "O", "O", "O", "O", "O", "O", "O", "O", "O", "Hf", "Hf", "Hf", "Hf", "Hf", "Hf", "Hf", "Hf", "O", "O", "O", "O", "O", "O", "O", "O", "O", "O", "O", "O", "O", "O", "O", "O", "Hf", "Hf", "Hf", "Hf", "Hf", "Hf", "Hf", "Hf", "O", "O", "O", "O", "O", "O", "O", "O", "O", "O", "O", "O", "O", "O", "O", "O", "Hf", "Hf", "Hf", "Hf", "Hf", "Hf", "Hf", "Hf", "O", "O", "O", "O", "O", "F", "F", "F", "F", "F", "F"], "positions": [[4.043, 3.686, 2.0], [4.043, 8.87, 2.0], [9.132, 3.686, 2.0], [9.132, 8.87, 2.0], [1.29, 1.035, 2.263], [1.29, 6.219, 2.263], [6.38, 1.035, 2.263], [6.38, 6.219, 2.263], [2.806, 4.949, 2.895], [2.806, 10.134, 2.895], [7.896, 4.949, 2.895], [7.896, 10.134, 2.895], [0.106, 2.399, 3.099], [0.106, 7.583, 3.099], [5.196, 2.399, 3.099], [5.196, 7.583, 3.099], [1.55, 3.67, 3.667], [1.55, 8.854, 3.667], [6.64, 3.67, 3.667], [6.64, 8.854, 3.667], [3.633, 1.3, 3.998], [3.633, 6.484, 3.998], [8.723, 1.3, 3.998], [8.723, 6.484, 3.998], [3.922, 3.98, 4.571], [3.919, 9.162, 4.598], [9.011, 3.973, 4.572], [9.004, 9.167, 4.589], [0.858, 1.609, 5.004], [0.865, 6.796, 4.997], [5.956, 1.596, 4.998], [5.953, 6.794, 4.992], [2.48, 2.8, 5.444], [2.47, 7.995, 5.472], [7.568, 2.8, 5.456], [7.552, 8.001, 5.463], [4.751, 0.227, 5.837], [4.735, 5.424, 5.813], [9.837, 0.228, 5.833], [9.847, 5.403, 5.808], [1.25, 4.173, 6.265], [1.256, 9.386, 6.274], [6.324, 4.18, 6.26], [6.314, 9.351, 6.318], [3.186, 1.298, 6.721], [3.178, 6.478, 6.717], [8.261, 1.28, 6.735], [8.275, 6.474, 6.705], [3.61, 3.836, 7.13], [3.599, 9.015, 7.208], [8.699, 3.809, 7.133], [8.666, 9.007, 7.163], [0.421, 0.959, 7.707], [0.431, 6.138, 7.67], [5.534, 1.0, 7.685], [5.538, 6.192, 7.672], [2.061, 4.928, 8.062], [2.059, 10.131, 8.095], [7.171, 4.951, 8.026], [7.162, 10.159, 8.098], [4.323, 2.42, 8.459], [4.367, 7.578, 8.529], [9.438, 2.397, 8.518], [9.387, 7.54, 8.455], [0.86, 3.558, 8.929], [0.811, 8.739, 8.86], [5.936, 3.608, 8.928], [5.892, 8.858, 9.018], [2.799, 1.319, 9.335], [2.792, 6.438, 9.348], [7.851, 1.314, 9.408], [7.887, 6.405, 9.314], [3.196, 3.929, 9.715], [3.11, 9.131, 9.837], [8.277, 3.929, 9.685], [8.29, 9.108, 9.763], [5.195, 1.651, 10.363], [5.134, 6.819, 10.4], [0.054, 1.635, 10.429], [0.016, 6.756, 10.346], [1.746, 2.743, 10.797], [1.554, 7.977, 10.733], [6.806, 2.83, 10.67], [6.614, 8.168, 10.946], [3.943, 0.253, 10.998], [3.735, 5.514, 11.017], [9.116, 0.056, 11.06], [8.782, 5.496, 11.005], [0.499, 9.396, 11.595], [5.261, 9.372, 11.746], [2.634, 1.362, 11.917], [2.648, 6.848, 11.924], [7.62, 6.73, 11.901], [7.772, 3.993, 12.113], [7.874, -1.0, 12.27], [7.799, 1.484, 11.93], [5.369, 4.207, 11.479], [2.698, 4.075, 12.148], [10.438, 4.198, 11.503]], "held_atoms": [0, 1, 2, 3, 4, 5, 6, 7, 8, 9, 10, 11, 12, 13, 14, 15, 16, 17, 18, 19, 20, 21, 22, 23], "kicked_atoms": [82, 93], "direction_of_the_kick": [0, 0, 1], "moves_of_over_0.2_Å_by_the_end_of_the_trial_at_35.49_eV": {"O 26": [-0.03, -0.03, 0.24], "O 41": [-0.08, -0.1, 0.24], "O 46": [0.18, 0.06, -0.07], "O 48": [0.01, 0.04, 0.21], "O 49": [-0.05, -0.11, 0.2], "O 50": [-0.05, 0.05, 0.47], "O 51": [-0.26, 0.05, 0.26], "O 52": [0.18, 0.06, -0.2], "O 53": [-0.02, 0.16, 0.32], "O 54": [0.26, 0.2, -0.02], "O 55": [-0.09, 0.03, 0.25], "Hf 56": [-0.13, -0.07, 0.24], "Hf 57": [-0.18, -0.08, 0.2], "Hf 58": [-0.22, -0.16, 0.15], "Hf 59": [-0.15, 0.05, 0.29], "Hf 60": [0.19, 0.05, -0.02], "Hf 61": [-0.02, 0.18, 0.4], "Hf 62": [0.24, -0.12, -0.05], "Hf 63": [-0.14, 0.14, 0.16], "O 64": [-0.01, 0.06, 0.24], "O 65": [-0.37, 0.3, 0.39], "O 66": [0.26, -0.11, 0.38], "O 67": [-0.25, 0.41, 0.47], "O 68": [0.65, -0.13, 0.11], "O 69": [0.15, -0.17, 0.22], "O 70": [0.55, -0.25, -0.07], "O 71": [-0.21, -0.04, 0.02], "O 72": [0.49, -0.17, 0.6], "O 73": [-0.28, -0.21, 0.03], "O 74": [0.25, 0.62, 2.14], "O 75": [-0.3, 0.07, 0.53], "O 76": [0.45, -0.2, 5.43], "O 77": [-0.39, 0.67, 0.61], "O 78": [0.8, -0.44, -0.12], "O 79": [-0.22, 0.17, 0.42], "Hf 80": [0.98, -0.69, 0.37], "Hf 81": [0.17, -0.14, 0.36], "Hf 82": [-2.17, -1.21, 9.3], "Hf 83": [-0.45, 0.75, 0.64], "Hf 84": [1.55, 1.28, 3.11], "Hf 85": [0.26, 0.08, 0.35], "Hf 86": [0.58, -0.11, -0.03], "Hf 87": [-0.64, 0.78, 0.21], "O 88": [0.39, -0.11, 0.48], "O 89": [0.75, 0.88, 1.41], "O 90": [1.14, 0.45, 0.8], "O 91": [-0.1, -0.33, 0.33], "O 92": [-0.15, 0.93, 0.5], "F 93": [-3.3, -4.4, 7.58], "F 94": [0.72, 1.95, -0.01], "F 95": [-2.0, 1.2, 8.89], "F 96": [-1.85, -1.22, 8.94], "F 97": [3.2, 1.02, -0.1], "F 98": [1.47, -0.85, 0.81]}}, "notes_on_the_results": {"doubts": ["At 34.44 eV the Hf rose 6.4 Å over the slab before it turned back, with a string of other atoms. Every cell is kicked alike, so this cell may be too small for that."]}, "run_times": ["r²SCAN relaxation in VASP (99 atoms): 1,192 s on 16 vCPUs (AMD EPYC).", "single point in VASP (r²SCAN), 6 runs (95 to 99 atoms): 135 to 2,301 s each on 16 vCPUs (AMD EPYC, Intel Xeon).", "single points of a free atom or molecule in VASP, in several spin states (r²SCAN), 3 runs (2 to 4 atoms): 147 to 365 s each on 16 vCPUs (Intel Xeon).", "a leg of a r²SCAN trajectory in VASP, 27 runs (99 atoms): 2,112 to 7,168 s each on 16 vCPUs (AMD EPYC, Intel Xeon).", "single points in VASP (r²SCAN, r²SCAN+rVV10, PBEsol, RPBE), 2 runs (97 to 99 atoms): 202 to 1,162 s each on 16 vCPUs (AMD EPYC, Intel Xeon).", "single points of a free atom or molecule in VASP, in several spin states (r²SCAN, r²SCAN+rVV10, PBEsol, RPBE) (2 atoms): 125 s on 16 vCPUs (AMD EPYC).", "r²SCAN single point in VASP, with Bader's charges by critic2 (99 atoms): 159 s on 16 vCPUs (Intel Xeon).", "single points in VASP (r²SCAN, HSE06), 2 runs (97 to 99 atoms): 865 to 3,240 s each on 16 vCPUs (AMD EPYC, Intel Xeon).", "single points of a free atom or molecule in VASP, in several spin states (r²SCAN, HSE06) (2 atoms): 247 s on 16 vCPUs (AMD EPYC)."]}